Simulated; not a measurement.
{"formula": "MgCoGa2", "space_group": "P2_1/c", "property": "plasma frequency and Fermi velocity", "method": {"name": "r²SCAN", "program": "The DFT code and BoltzTraP2 26.3.1", "known_error": "In our tests on 28 metals, its plasma frequencies missed the measured ones by 13% in the median and were mostly too high, most of all in the magnets Fe and FeSn, at 1.7 and 2.6 times the measured."}, "notes": ["BoltzTraP2 interpolated the bands from 688 irreducible k-points. The sums over the Fermi surface are at 300 K, without spin–orbit coupling. The plasma frequency is Drude's, unscreened. All electrons are taken to have one mean free path λ, which isn't calculated. Correlations that make electrons heavier are left out.", "These are the figures of the magnetic order that is given, and can change much with that order."], "caution": "Some of these results are doubtful; see the notes after them.", "structure": {"cell": {"a": 5.114, "b": 7.18, "c": 7.975, "beta": 125.68}, "sites": [["Mg", "4e", 0.1817, 0.0442, 0.2974], ["Co", "4e", 0.2899, 0.1044, 0.6938], ["Ga", "4e", 0.2185, 0.7207, 0.0796], ["Ga", "4e", 0.3869, 0.1412, 0.0344]], "relaxed_in": "r²SCAN", "starting_structure": "a calculated one from the Open Quantum Materials Database"}, "values": {"plasma_frequency_eV": 0.87, "rms_fermi_velocity_1e5_m_per_s": 1.91, "resistivity_times_mean_free_path_1e-16_ohm_m2": 140, "lowest_plasma_frequency_eV": 0.78, "highest_plasma_frequency_eV": 1.0, "resistivity_times_mean_free_path_along_best_axis_1e-16_ohm_m2": 110, "resistivity_times_mean_free_path_along_worst_axis_1e-16_ohm_m2": 168}, "ground_state": {"method": "r²SCAN", "program": "dft", "energy_above_hull_meV_per_atom": 0, "magnetic_order": "antiferromagnetic", "kind_of_order_is_decided_in_this_method": false}, "notes_on_the_results": {"notes": ["The plasma frequency is 1.00 eV along b, 0.81 at 21° from the normal to the bc plane and 0.78 along [10−1], with a root mean square of 0.87. On their own k-mesh, these sums have 0.12 states per eV and atom at the Fermi level.", "The resistivity times λ is 110 × 10⁻¹⁶ Ω m² along b, 156 at 9° from the normal to the bc plane and 168 at 9° from c, with a harmonic mean of 140.", "In this method it has few carriers, whose number rests on a slight overlap of the bands, so these figures are only rough.", "The remaining notes are on the crystal's structure and ground state.", "The magnetic order is undecided, since the lowest states are too close to rank with confidence. DFT often gives a metal weak moments that the real one lacks, so this one's may not be real."]}, "run_times": {"this_property": ["r²SCAN single point with band energies, 6 runs (16 atoms, 400 k-points, spin-polarised): from 92 s (bands at 105 k-points) to 3.0 min (bands at 320 k-points) on 16 vCPUs (AMD EPYC), summing to 15 min.", "BoltzTraP2, band interpolation and Boltzmann transport, 3 runs (16 atoms, 10 bands): from 3 s (105 irreducible k-points) to 5 s (688 irreducible k-points) on 4 vCPUs (AMD EPYC), summing to 11 s.", "Together these used 3.9 vCPU-hours."]}}